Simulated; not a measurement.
{"formula": "CrAs", "space_group": "P6_3/mmc", "property": "magnetic ground state among collinear orders", "method": {"name": "r²SCAN", "program": "dft", "known_error": "On metals of V to Ni other than oxides and halides in our tests, it told rightly whether a magnet has a net moment or is an antiferromagnet in 82 of 96, made strong magnets' net moments 14% too large on average, and gave moments to 13 of 22 that have no magnetic order."}, "notes": ["The moments are spins alone, and a site's is that within a sphere whose radius is about 0.4 of its atom's shortest bond.", "r²SCAN can give a metal moments that are too large, or that the real one lacks, and can choose the wrong order.", "r²SCAN's large moments on Cr made several metals' volumes over 5% too large in our tests."], "caution": "Some of these results are doubtful; see the notes after them.", "structure": {"cell": {"a": 3.759, "c": 5.46}, "sites": [["Cr", "2a", 0, 0, 0], ["As", "2c", "1/3", "2/3", 0.25]], "relaxed_in": "r²SCAN", "starting_structure": "a measured one from the Crystallography Open Database"}, "values": {"magnetic_order": "antiferromagnetic", "kind_of_order_is_decided_in_this_method": true, "net_moment_μB_per_formula_unit": 0.0, "site_moments_μB": {"Cr": [2.83, -2.83]}, "list_of_orders": [{"order": "the ground state's order (spins opposed in all of the Cr–Cr pairs at 2.73 Å, none at 3.76 Å and none at 6.51 Å)", "energy_meV_per_magnetic_atom": -122}, {"order": "spins opposed in all of the Cr–Cr pairs at 2.73 Å, 2/3 at 3.76 Å and 2/3 at 6.51 Å", "energy_meV_per_magnetic_atom": -40}, {"order": "parallel spins", "energy_meV_per_magnetic_atom": 0}, {"order": "spins opposed in half of the Cr–Cr pairs at 2.73 Å, 2/3 at 3.76 Å and 2/3 at 6.51 Å", "energy_meV_per_magnetic_atom": 12.4}]}, "measured": ["Measured on CrAs (zincblende, F-43m): saturation moment per atom 1.5 μB (film, 300 K, epitaxial on GaAs(001), field in plane, SQUID magnetometry)."], "ground_state": {"method": "r²SCAN", "program": "dft", "energy_above_hull_meV_per_atom": 0}, "notes_on_the_results": {"notes": ["By their coarse meshes of k-points, the list's energies can be several meV off.", "Its volume ends 7% larger than in the measured structure from which it began, which is beyond the usual error.", "The crystal's relaxation began in space group Pnma with 8 atoms in the primitive cell, and ended within 0.03 Å of the higher symmetry of space group P6_3/mmc.", "Spins are opposed in all of the Cr–Cr pairs at 2.73 Å and in none at 3.76 Å. The spins form alternating (001) layers, 2.7 Å apart.", "This is the lowest state found from 26 collinear starts. The list's distances and energies, per Cr, are from rougher runs with fewer k-points, on one structure close to the final one. With the two compared states relaxed and with the full k-points, this state lies 25 meV per Cr below parallel spins. The list leaves out further states, from +87 up."]}}